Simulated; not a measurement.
{"material": "amorphous Ta₀.₆Si₀.₄O₁.₆₇N₀.₄₂ on GaN", "family": "amorphous insulators on GaN and silicon carbide", "design": {"channel": "GaN", "host": "Ta", "guest": "Si", "share": 0.4, "nitrogen": 0.2}, "what": "band alignment of amorphous Ta₀.₆Si₀.₄O₁.₆₇N₀.₄₂ on GaN(0001)", "method": "The line-up is the mean of 10 stacks in r²SCAN, and the insulator's edges are the median of 6 vibrating cells in dielectric-dependent PBE0. All were quenched with the learned potential PET-MAD. The channel's edges are HSE06's, with spin–orbit coupling. The code is our DFT code, but for the channel's lattice and spin–orbit shift and the permittivity, which are VASP's. The interfaces are abrupt, with no interlayer. A stack has a gap if r²SCAN gives it over 0.3 eV at its one k-point. The others are averaged in, and the barriers are unsound if they are the majority. The optical permittivity is from r²SCAN in VASP.", "check_against_measurements": {"summary": "Barriers for holes were compared with 18 photoemission values from three groups, mostly of simple oxides on GaN. A change of insulator within one group's values was 0.63 eV off, against 1.03 eV for predicting no change, but among the metal oxides alone it was hardly better than predicting no change. Barriers for electrons failed the same check (1.6 eV off, no better than no change), and oxynitrides, the interface's own dipole and the other properties are unchecked.", "properties": {"barrier for holes": {"bar": "missed, with an error in a change of 0.63 eV, where 0.5 was allowed and predicting no change gives 1.03", "least_change_taken_as_resolved": "0.65 eV"}}, "failed": {"barrier for electrons": "an error in a change of 1.63 eV, against a bar of 0.50 and 1.60 for predicting no change"}}, "caveats": ["The hybrid's gaps of these glasses can miss those of real films by about 2 eV either way. Silica's is 9.9 eV against a measured 8.9 (Afanas'ev and Stesmans, 2000), and MgO's barriers on GaN are 2.3 eV for holes and 0.1 for electrons, against a measured 1.2 and 2.8 (Supardan and colleagues, 2019)."], "caution": "Some of these results are doubtful; see the notes after them.", "against_photoemission": "This very pair wasn't compared. In the check's Ta₂O₅ on GaN, the insulator's conduction edge over the channel's valence edge is 0.78 eV above one group's measured value, and the barrier for holes is 0.44 eV above one group's measured value. Nitrogen moves the valence edge, and this design may miss by another amount.", "percent_of_stacks_with_a_gap": 100.0, "channel_gap_ev": 3.154, "values": {"electron_barrier_ev": 1.237, "hole_barrier_ev": 0.525, "insulator_gap_ev": 4.916, "density_g_cm3": 5.532, "optical_permittivity": 3.755}, "standard_errors_of_sampling": {"electron_barrier_ev": 0.122, "hole_barrier_ev": 0.107, "insulator_gap_ev": 0.089, "density_g_cm3": 0.067, "optical_permittivity": 0.036}, "definitions": "The barrier for holes is the channel's valence edge less the insulator's, and that for electrons is the insulator's conduction edge less the channel's. By our own rule, the glass's valence edge passes over one filled level for every 20 anions, which in oxides usually puts it 0.2 to 0.7 eV under the highest, and with nitrogen can put it further. Its conduction edge passes over up to as many empty levels that are spread over fewer than ten atoms.", "notes_on_the_results": {"known_limit": "Against 12 measured cases on GaN and SiC, ten of this method's conduction edges were within about 0.8 eV, as often high as low. MgO's was about 3 eV too low, and that of an oxide of Al and Ti 1.5 eV too high. So a change in the barrier for electrons between insulators was no better than predicting none. "}, "run_times": ["r²SCAN and HSE06 on the channel's crystal in our DFT code (4 atoms): 11 s on 16 vCPUs (Intel Xeon).", "melt, quench and vibrations of the glass with PET-MAD, 6 runs (108 atoms): 2,332 to 2,418 s each on 4 vCPUs (AMD EPYC).", "r²SCAN relaxation of the glass in our DFT code, 6 runs (108 atoms): 131 to 541 s each on 16 vCPUs (AMD EPYC).", "levels of the glass in our DFT code, once with HSE06 and twice with dielectric-dependent PBE0, 6 runs (108 atoms): 228 to 538 s each on 16 vCPUs (AMD EPYC, Intel Xeon).", "melt and quench of the insulator on the channel with PET-MAD, 10 runs (284 atoms): 704 to 1,969 s each on 16 vCPUs (AMD EPYC, Intel Xeon).", "r²SCAN relaxation of the stack in our DFT code, 10 runs (374 atoms): 364 to 1,286 s each on 16 vCPUs (AMD EPYC, Intel Xeon)."]}